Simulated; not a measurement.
{"property": "how strain changes a point defect's energies", "host": "fluorite-type CoSi2", "formula": "CoSi2", "defect": "Li on a site of Co", "symbol": "Li_Co", "method": "Plane-wave PAW DFT in our DFT code, in a supercell of 96 sites with 6×6×6 k-points, Methfessel–Paxton smearing of 0.2 eV and the defect's own symmetry, at 0 K and without vibrations, dispersion or spin–orbit coupling. It started on that site and was rattled and relaxed, and no other site was searched. PBEsol relaxed the atoms to 0.005 eV/Å without strain, and to 0.01 at each strain of the series. r²SCAN and RPBE each moved the atoms again, without strain. Each method has its own lattice and elastic constants, and its cutoff's middle is 390 eV in PBEsol, 570 eV in r²SCAN and 390 eV in RPBE. Each relaxed cell was searched for lower electronic states of that symmetry. A strained one starts from the unstrained structure and magnetic order, so another form may come lower under strain. Dipoles come from the stress less the perfect supercell's, averaged over the defect's own symmetry.", "known_error": "On about 4×4×4 k-points the main method (PBEsol, or RPBE in Fe, Co and Ni) missed 63 measured volumes of solutes and vacancies in elemental metals by just over 25% of their mean size on average, with every clear sign right, which narrowly fails a mark that was set beforehand. It was worst in iron and for both vacancies that were checked, whose contractions came out about twice the measured ones. No compound was checked. The series' departures from straight lines depend on the k-mesh, and are unsure.", "definitions": "Strain and stress are positive in tension. The conventional cell's a lies along x and its b in the plane of x and y, and tensors are listed as xx, yy, zz, yz, xz and xy. The elastic dipole is minus the formation energy's slope in the strain, with the atoms' chemical potentials fixed. The relaxation volume is that energy's slope in the pressure, where 1 Å³ is 6.24 meV/GPa. It's the crystal's change of volume at a fixed number of sites. An atom's listed neighbours are only its nearest, and may leave out bonds that are over about a tenth longer. Under biaxial strain the crystal is a film on the named plane with a free face, and under uniaxial stress a bar along the named direction with free sides, both by linear elasticity.", "notes": [], "host_crystal": {"space_group": "Fm-3m", "a_b_c_Å": {"PBEsol": [5.312, 5.312, 5.312], "r²SCAN": [5.315, 5.315, 5.315], "RPBE": [5.391, 5.391, 5.391]}, "volume_per_atom_Å3": {"PBEsol": 12.49, "r²SCAN": 12.51, "RPBE": 13.05}, "bulk_modulus_GPa": {"PBEsol": 194, "r²SCAN": 197, "RPBE": 171}, "elastic_constants_in_PBEsol_GPa": {"C11": 263, "C12": 160, "C44": 96}}, "structure_in_PBEsol": {"point_group_within_0.04_Å": "m-3m", "in_words": "One Li has 8 Si at 2.37 Å, and lies on a site of Co, which in the perfect crystal has 8 neighbours at a mean 2.30 Å.", "nearest_atoms_Å": ["Li 0.00 0.00 0.00", "Si 1.37 1.37 1.37", "Si -1.37 -1.37 -1.37", "Si 1.37 1.37 -1.37", "Si 1.37 -1.37 1.37", "Si -1.37 1.37 -1.37", "Si 1.37 -1.37 -1.37", "Si -1.37 -1.37 1.37", "Si -1.37 1.37 1.37"]}, "Bader_charges_and_volumes_in_PBEsol": "Li +0.75 e and 2.6 Å³; the perfect host's Co -1.17 e and 13.5 Å³; the perfect host's Si +0.58 e and 12.0 Å³", "elastic_dipole_eV": {"PBEsol": [4.1, 4.1, 4.1, 0.0, 0.0, 0.0], "r²SCAN": [4.9, 4.9, 4.9, 0.0, 0.0, 0.0], "RPBE": [4.3, 4.3, 4.3, 0.0, 0.0, 0.0]}, "relaxation_volume_Å3": {"PBEsol": 3.4, "r²SCAN": 4.0, "RPBE": 4.0}, "slopes_of_the_formation_energy": {"meV_per_%_of_biaxial_strain": {"(0 0 1)": {"PBEsol": -32, "r²SCAN": -39, "RPBE": -32}}, "meV_per_%_of_strain_under_uniaxial_stress": {"[1 0 0]": {"PBEsol": -10, "r²SCAN": -12, "RPBE": -10}}}, "agreement_of_the_methods": "Each of the defect's volumes and slopes has 3 methods. Of the 3 that aren't close to zero, they agree on every sign, and their range is a median 18% of the largest size. With PBEsol in VASP at 600 eV, on the same lattice, elastic constants and k-points, the relaxation volume of the defect is 3.6 Å³ against 3.4, which differs by 2% of the host's volume per atom. Its dipole's components change by up to 0.3 eV and its principal values by 0.3, of at most 4.1.", "series_in_PBEsol": {"hydrostatic_pressure": {"volume_change_%": [-1.5, 0.0, 1.5], "pressure_GPa": [3.02, 0.0, -2.81], "defect": {"change_in_formation_energy_meV": [57, 0, -67], "mean_distance_from_Li_to_its_8_nearest_Si_Å": [2.346, 2.368, 2.392]}}, "biaxial_strain_on_(0 0 1)": {"strain_%": [-2.0, -1.0, 0.0, 1.0, 2.0], "stress_GPa": [-4.57, -2.27, 0.0, 2.28, 4.63], "volume_change_per_unit_strain": 0.78, "defect": {"change_in_formation_energy_meV": [39, 26, 0, -40, -106], "mean_distance_from_Li_to_its_8_nearest_Si_Å": [2.357, 2.359, 2.368, 2.383, 2.408]}}, "uniaxial_stress_along_[1 0 0]": {"strain_%": [-1.0, 0.0, 1.0], "stress_GPa": [-1.47, 0.0, 1.36], "volume_change_per_unit_strain": 0.24, "defect": {"change_in_formation_energy_meV": [8, 0, -12], "mean_distance_from_Li_to_its_8_nearest_Si_Å": [2.366, 2.368, 2.373]}}}, "run_times": ["PBEsol relaxation, in our DFT code (96 atoms): 32 s on 16 vCPUs (Intel Xeon 6975P-C).", "PBEsol relaxation and search for lower states of the perfect supercell, in our DFT code (96 atoms): 55 s on 16 vCPUs (AMD EPYC).", "PBEsol relaxation and search for lower states, in our DFT code (96 atoms): 149 s on 16 vCPUs (Intel Xeon 6975P-C).", "PBEsol relaxations and searches for lower states under strain of the perfect supercell, in our DFT code, 3 runs (96 atoms): 101 to 382 s each on 16 vCPUs (AMD EPYC).", "PBEsol relaxations and searches for lower states under strain, in our DFT code, 3 runs (96 atoms): 423 to 855 s each on 16 vCPUs (Intel Xeon 6975P-C, Intel Xeon Platinum 8488C).", "r²SCAN relaxation and search for lower states of the perfect supercell, in our DFT code (96 atoms): 144 s on 16 vCPUs (AMD EPYC).", "r²SCAN relaxation and search for lower states, in our DFT code (96 atoms): 778 s on 16 vCPUs (AMD EPYC 9755).", "RPBE relaxation and search for lower states of the perfect supercell, in our DFT code (96 atoms): 84 s on 16 vCPUs (AMD EPYC).", "RPBE relaxation and search for lower states, in our DFT code (96 atoms): 245 s on 16 vCPUs (AMD EPYC 9755)."]}